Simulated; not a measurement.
{"formula": "Cu2CdGeTe2S2", "space_group": "C2", "property": "band gap", "method": {"name": "HSE06, without phonons or spin–orbit coupling, but for the values that name the coupling", "program": "dft", "known_error": "In our tests on 80 compounds of Cu or Ag, HSE06 missed the measured gap by 0.35 eV on average, and was usually too narrow."}, "notes": ["The change that spin–orbit coupling makes to the gap is from HSE06 made self-consistent with it.", "The remaining notes are on the crystal's structure and ground state.", "The ground state's two gaps alone don't show whether spin–orbit coupling has inverted the bands."], "structure": {"cell": {"a": 12.505, "b": 5.831, "c": 5.839, "beta": 116.08}, "sites": [["Cu", "4c", 0.2502, 0, 0.3031], ["Cd", "2a", 0, 0.479, 0], ["Ge", "2b", 0, 0.0397, 0.5], ["Te", "4c", 0.142, 0.7794, 0.8721], ["S", "4c", 0.1306, 0.2427, 0.3984]], "relaxed_in": "r²SCAN", "starting_structure": "a calculated one from the Open Quantum Materials Database"}, "values": {"band_gap_eV": 1.05, "gap_type": "direct", "valence_top_at": "Γ", "conduction_bottom_at": "Γ", "least_direct_gap_eV": 1.05, "band_gap_with_spin_orbit_eV": 0.96, "least_direct_gap_with_spin_orbit_eV": 0.96}, "ground_state": {"method": "r²SCAN", "program": "dft", "energy_above_hull_meV_per_atom": 41, "band_gap_eV": 0.41, "band_gap_with_spin_orbit_eV": 0.36, "magnetic_order": "none"}, "run_times": {"this_property": ["HSE06 single point with band energies, 2 runs (8 atoms, bands at 1 k-point): 23 s (48 k-points) and 31 s (75 k-points) on 16 vCPUs (AMD EPYC).", "HSE06+SOC single point with band energies (8 atoms, 48 k-points, bands at 1 k-point): 2.5 min on 16 vCPUs (AMD EPYC).", "Together these used 55 vCPU-minutes."]}}